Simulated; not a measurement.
{"film": "amorphous InGaZnO₄ of low density (5.24 g/cm³)", "defect": "an oxygen vacancy", "method": "Plane-wave PAW DFT in VASP 6.6.1, with the potentials In_d, Ga_d_GW, Zn, O and H, at 450 eV, in a periodic amorphous cell of about 72 metal atoms, made self-consistent at the one k-point (¼, ¼, ¼). Each run begins with a rough one in PBEsol, which in a charged cell gives a BRMIX warning, as it starts from neutral atoms. Every run is a single point at a structure that r²SCAN relaxed in our DFT code, in a cell that a learned potential had quenched. A defect's structure is a minimum from a search about one site. It needn't be the lowest there, nor its charge the stable one. The cell has one defect for about 100 O, and a uniform background cancels any charge. Its O are matched to the perfect film's by the least movement, which also names any vacant site, and a distance from the defect is from the nearest of that site and its H. The O K edge is the absorption of X-rays by one O's 1s electron, in the dipole approximation, as the mean of three polarisations. The cell is made self-consistent, without spin, with a whole 1s electron or half of one taken from that O and from the cell, in the meta-GGA r²SCAN or LAK. With that density held, the empty levels are found at four special k-points. A line's energy is its level, plus the cost in total energy of the whole hole in the same functional, plus one constant for each method, which puts crystalline ZnO's highest peak at 537.6 eV, the median of seven published spectra, which span 1.1 eV. Lines are Gaussians, 1 eV wide at half height, and there are no vibrations or excitations of a second electron. Everything is for 528 to 548 eV. The edge is where the cross-section first reaches 0.25 Mb, the mean energy is weighted by it, and a peak is a maximum that stands out by 3% of the highest. An initial-state shift is the depth of r²SCAN's 1s level with no hole, less the mean in the perfect cell. For that, the levels of the half of the atoms that lie furthest from the defect are aligned with the perfect cell's. The O is the hydroxyl's, or at a vacancy the one within 4 Å whose level the vacancy changes most, up or down. It's compared with the O at the same site of the perfect film. A film's spectrum would be the mean over all its O. The initial-state shifts aren't corrected for the charged defect's periodic images or background. In, Ga and Zn count as bonded to O within 2.65, 2.35 and 2.5 Å, and to H within 2.45, 2.2 and 2.25, and H to O within 1.3.", "film's_making": "The film is modelled by 8 cubic, periodic and stoichiometric cells of 168 atoms, with no surface and no hydrogen of their own. A learned potential cooled each from a melt, at 10 K/ps from 1,900 to 700 K, in a swollen box that it then released, which left it less dense, with wider voids. r²SCAN relaxed the cells to zero pressure, though a cube keeps a shear stress of about 1 GPa, and aged them: it put a vacancy (neutral, and +2) or a proton at each O, or a hydride beside each metal atom, relaxed, undid that and relaxed again, and kept any form that was over 0.04 eV lower with no O–O or metal–metal bond. A wider search can still find lower ones. A sputtered or ALD film isn't made so, and its structure may differ.", "known_errors": "At three sites in r²SCAN with a whole hole, a 3×3×3 mesh in place of the four k-points changed the cross-section by 1% on average, and moved the edge and peaks by at most 0.1 eV, though a faint peak can come or go. No larger cell was tried, and no second code has repeated a spectrum.", "lab_check": "Six measured peaks of crystalline β-Ga₂O₃, In₂O₃ and Mg(OH)₂ were compared with our nearest ones. On the scale that we had fixed beforehand, from the highest peaks of ZnO and MgO, r²SCAN's with a whole hole were 1.0 eV off on average, or 30% of the peaks' spacing, which misses our bar of 15%. That matched different peaks of MgO, so after seeing the spectra we set the scale here on ZnO alone. On it the miss is 0.5 eV (15%) with a whole hole in either functional, which is no fresh test. Half a hole does as well on the oxides, but gives no separate first peak in the hydroxide. The heights weren't checked, and we found no measured spectrum of a film like these or of a defect.", "series": "O K edges: oxygen vacancies in amorphous InGaZnO₄ of low density (5.24 g/cm³)", "cell": {"name": "cell 3, site 140", "atoms_with_no_defect": "In24 Ga24 Zn24 O96", "side_Å": 13.47, "film's_density_g/cm³": 5.24}, "charge": "+2", "metals_about_the_vacant_site_in_the_perfect_film": "Ga2Zn", "atoms_within_4_Å_of_the_defect_or_described_below,_by_their_numbers_in_this_cell,_xyz_in_Å": "the vacant site: 0.00 0.00 0.00; O 133: -0.87 -0.45 1.47; Ga 46: 0.78 -1.33 0.88; Ga 34: -0.68 1.42 1.27; Zn 70: 1.90 1.28 -0.42; O 93: 0.49 2.34 0.25; O 159: 1.17 -1.98 -0.79; O 158: 2.19 -0.07 1.19; Zn 49: 1.07 -1.08 -2.55; O 105: 2.14 0.36 -2.09; O 117: 0.35 1.69 2.85; O 140: -2.37 2.05 1.43; O 144: 0.91 -2.72 2.08; Zn 51: 1.96 0.54 3.12; Ga 40: -2.08 -0.65 3.07", "about_this_form": ["The film doesn't go back once this defect is undone, so its changes include a lasting rearrangement."], "O": "atom 133", "is": "the most changed O within 4 Å", "neighbours_(and_how_many_O_each_metal_has)": "Ga at 1.89 Å (4 O), Ga at 1.96 Å (4 O), Ga at 2.01 Å (4 O)", "from_the_defect_Å": 1.77, "in_the_perfect_film": "Ga at 1.82 Å (4 O), Ga at 1.85 Å (4 O), In at 2.29 Å (5 O)", "moved_from_there_Å": 1.12, "initial-state_shift_in_r²SCAN_eV": 0.73, "of_which_the_change_from_the_perfect_film_eV": 0.74, "absorption_in_the_perfect_film": {"cross-section_in_Mb_at_every_0.5_eV_from_528_eV": {"r²SCAN, whole hole": "0.00 0.00 0.00 0.00 0.00 0.00 0.02 0.06 0.17 0.40 0.71 0.87 0.88 0.87 0.81 0.75 0.77 0.91 1.01 0.96 0.80 0.72 0.71 0.69 0.63 0.53 0.48 0.48 0.47 0.43 0.37 0.35 0.36 0.34 0.31 0.29 0.29 0.33 0.36 0.38 0.36", "r²SCAN, half a hole": "0.00 0.00 0.00 0.00 0.00 0.01 0.03 0.08 0.17 0.33 0.53 0.68 0.77 0.85 0.86 0.76 0.75 0.89 1.10 1.18 1.08 1.02 0.96 0.85 0.77 0.72 0.70 0.67 0.63 0.55 0.49 0.48 0.45 0.41 0.36 0.35 0.38 0.41 0.43 0.41 0.38", "LAK, whole hole": "0.00 0.00 0.00 0.00 0.00 0.00 0.02 0.07 0.20 0.44 0.71 0.86 0.89 0.85 0.79 0.72 0.75 0.90 0.99 0.90 0.72 0.67 0.69 0.65 0.58 0.50 0.48 0.48 0.46 0.41 0.35 0.35 0.35 0.33 0.31 0.28 0.30 0.34 0.37 0.38 0.34"}, "peaks_in_eV_(and_Mb)": {"r²SCAN, whole hole": "534.1 (0.88), 537.0 (1.01)", "r²SCAN, half a hole": "534.7 (0.88), 537.4 (1.18), 547.0 (0.43)", "LAK, whole hole": "533.9 (0.89), 537.0 (0.99), 547.3 (0.38)"}, "edge_eV": {"r²SCAN, whole hole": 532.21, "r²SCAN, half a hole": 532.26, "LAK, whole hole": 532.14}, "mean_energy_eV": {"r²SCAN, whole hole": 538.62, "r²SCAN, half a hole": 539.08, "LAK, whole hole": 538.59}}, "absorption_with_the_defect": {"cross-section_in_Mb_at_every_0.5_eV_from_528_eV": {"r²SCAN, whole hole": "0.00 0.00 0.00 0.00 0.00 0.00 0.01 0.04 0.12 0.31 0.72 1.16 1.42 1.45 1.15 0.84 0.73 0.73 0.77 0.73 0.62 0.55 0.53 0.50 0.47 0.45 0.43 0.40 0.40 0.39 0.37 0.34 0.34 0.33 0.31 0.32 0.34 0.37 0.41 0.42 0.40", "r²SCAN, half a hole": "0.00 0.00 0.00 0.00 0.00 0.00 0.02 0.05 0.11 0.23 0.42 0.68 1.10 1.53 1.52 1.21 1.01 1.03 1.01 0.92 0.80 0.76 0.72 0.68 0.64 0.58 0.54 0.53 0.52 0.50 0.45 0.43 0.40 0.37 0.37 0.38 0.40 0.44 0.47 0.46 0.44", "LAK, whole hole": "0.00 0.00 0.00 0.00 0.00 0.00 0.01 0.05 0.14 0.38 0.82 1.17 1.39 1.38 1.05 0.80 0.71 0.71 0.74 0.68 0.57 0.53 0.52 0.48 0.44 0.42 0.41 0.40 0.39 0.39 0.37 0.34 0.33 0.30 0.30 0.33 0.35 0.38 0.42 0.41 0.39"}, "peaks_in_eV_(and_Mb)": {"r²SCAN, whole hole": "534.3 (1.48), 537.0 (0.77)", "r²SCAN, half a hole": "534.7 (1.59)", "LAK, whole hole": "534.2 (1.43)"}, "edge_eV": {"r²SCAN, whole hole": 532.39, "r²SCAN, half a hole": 532.56, "LAK, whole hole": 532.29}, "mean_energy_eV": {"r²SCAN, whole hole": 538.35, "r²SCAN, half a hole": 538.71, "LAK, whole hole": 538.31}}, "change_from_the_perfect_film_eV": {"edge": {"r²SCAN, whole hole": 0.19, "r²SCAN, half a hole": 0.3, "LAK, whole hole": 0.15}, "mean energy": {"r²SCAN, whole hole": -0.27, "r²SCAN, half a hole": -0.37, "LAK, whole hole": -0.28}}, "run_times": ["r²SCAN ground state, with core levels and field gradients, in VASP, 2 runs (167 to 168 atoms): 922 to 925 s each on 16 vCPUs (AMD EPYC, Intel Xeon).", "r²SCAN single point with a core hole, and its absorption at that density, in VASP, 2 runs (167 to 168 atoms): 2,297 to 2,394 s each on 16 vCPUs (Intel Xeon).", "r²SCAN single point with half a core hole, and its absorption at that density, in VASP, 2 runs (167 to 168 atoms): 2,716 to 3,159 s each on 16 vCPUs (AMD EPYC, Intel Xeon).", "LAK single point with a core hole, and its absorption at that density, in VASP, 2 runs (167 to 168 atoms): 2,629 to 3,037 s each on 16 vCPUs (AMD EPYC).", "LAK ground state, with core levels and field gradients, in VASP, 2 runs (167 to 168 atoms): 774 to 799 s each on 16 vCPUs (AMD EPYC, Intel Xeon)."]}